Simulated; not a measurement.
{"formula": "LaCuSe2", "space_group": "P2_1/c", "property": "point defect", "of": {"defect": "La on Cu's site"}, "method": {"name": "r²SCAN supercell at one k-point, searched from several starting structures in PBEsol, corrected for its size, and set against HSE06's band edges", "program": "VASP 6.6.1, with our DFT code for the band edges and the permittivity, and pydefect 0.10.1 for the correction"}, "notes": ["Charges from +2 to −2 were calculated, in a supercell of 48 atoms whose images lie 10.2 Å apart. There, at one mean-value k-point, away from Γ, VASP relaxed 21 defect structures with PBEsol, and then, with r²SCAN, the best at each charge that the defect held. A relaxation stops, often at its first step in the second functional, once it is predicted to gain under 4 meV more in the first or 8 meV in the second, and that gain is counted. One that runs out of steps may have up to 50 meV left. The size correction (after Kumagai and Oba) uses a static permittivity of 17 to 21 by axis.", "The remaining notes are on the crystal's structure and ground state.", "r²SCAN puts Cu's and Ag's filled d levels too high, so such a compound's gap is typically 0.6 to 1.1 eV too narrow, and can close."], "caution": "Some of these results are doubtful; see the notes after them.", "structure": {"cell": {"a": 6.853, "b": 7.596, "c": 7.24, "beta": 97.26}, "sites": [["La", "4e", 0.191, 0.0503, 0.2999], ["Cu", "4e", 0.4314, 0.6571, 0.452], ["Se", "4e", 0.0901, 0.7249, 0.4985], ["Se", "4e", 0.4088, 0.1144, 0.7229]], "relaxed_in": "r²SCAN", "starting_structure": "a measured one from the Crystallography Open Database"}, "values": {"host_band_gap_eV": 1.72, "stable_charges": [2, 1, 0], "transition_levels": [{"charges": "+2/+1", "above_valence_band_eV": 1.33, "below_conduction_band_eV": 0.39}, {"charges": "+1/0", "above_valence_band_eV": 1.61, "below_conduction_band_eV": 0.11, "kind": "probably a shallow donor"}], "formation_energy_with_fermi_level_at_valence_band_top_eV": {"+2": 1.82, "+1": 3.15, "0": 4.77}, "formation_energy_with_fermi_level_in_mid_gap_eV": 3.55, "growth_for_these_energies": {"favours_the_defect": "most", "chemical_potentials_from_elements_at_0_K_eV": {"La": -4.95, "Cu": 0.0}, "in_equilibrium_with": ["elemental Cu", "solid La₂Se₃ (structure by analogy)"]}, "opposite_growth": {"chemical_potentials_from_elements_at_0_K_eV": {"La": -5.42, "Cu": -0.1}, "in_equilibrium_with": ["solid Cu₃Se₂ from the Materials Project", "solid La₁₀Se₁₉ from the Materials Project"], "adds_to_formation_energy_eV": 0.37}, "unpaired_electrons": {"+2": 0, "+1": 1, "0": null}, "capture_of_a_carrier": {"charge_before": 1, "captures": "hole", "zero_phonon_line_eV": 1.33, "relaxation_energy_eV": 0.3, "mean_phonon_energy_meV": 16, "huang_rhys_factor": 18.7, "classical_barrier_to_nonradiative_capture_eV": 0.91, "emission_peak_if_radiative_eV": 1.04, "emission_width_at_300_K_eV": 0.3}}, "ground_state": {"method": "r²SCAN", "program": "our DFT code", "energy_above_hull_meV_per_atom": 0, "magnetic_order": "none"}, "notes_on_the_results": {"notes": ["Aligned by the mean electrostatic potential, HSE06's valence-band top lies 0.42 eV below r²SCAN's, and its conduction-band bottom 0.09 eV above r²SCAN's, whose gap is 1.21 eV with the supercell's settings. Unless it is said below, a deep level stays put while those edges move, so its depth changes by that edge's shift.", "At a charge of 0 the electron has a wide orbital made of the band's own states, so that electron's energy is counted from the conduction-band bottom, and moves with it from r²SCAN to HSE06.", "At a charge of +2, it has 5 Se at 2.78 to 3.07 Å and 1 Cu at 3.14 Å, where Cu had 4 Se at 2.46 to 2.64 Å and 1 Cu at 2.63 Å, and lies 0.6 Å off the site. At a charge of +1, with one unpaired electron and 51% of the atoms' spin on two La and one Cu, it has 5 Se at 2.74 to 3.15 Å and 1 Cu at 2.98 Å, where Cu had 4 Se at 2.46 to 2.64 Å and 1 Cu at 2.63 Å, and lies 0.5 Å off the site. At a charge of 0, it has 5 Se at 2.78 to 3.30 Å and 1 Cu at 2.85 Å, where Cu had 4 Se at 2.46 to 2.64 Å and 1 Cu at 2.63 Å, and lies 0.5 Å off the site.", "At a charge of +1 the defect can capture a hole from the valence-band top, which frees 1.33 eV. The atoms then move, by 3.9 amu^½ Å in mass-weighted distance, and give 0.30 eV to phonons, so the emission peaks at 1.04 eV. Of that relaxation, 0.07 eV is the correction for the cell's size, mostly for the ions' polarisation beyond it. The motion and its forces are only those within the cell. By the forces that set off that motion, the phonons' mean energy is 16 meV, and so the Huang–Rhys factor is 19. That makes the band 0.16 eV wide at half its height in the cold, and 0.30 eV at 300 K. The two states' parabolas cross 0.91 eV up, which is the classical barrier to capture without light. Any error in HSE06's gap passes into these energies. Stiff modes rule the phonons' mean energy, so the Huang–Rhys factor is a lower bound. In our tests in GaN, this method's emission peaks were 0.15 to 0.9 eV too low.", "Where La has a partly filled d or f shell, its levels are less sure, since r²SCAN misplaces such a shell. The spin isn't settled, since with two unpaired electrons the charge of 0 lies only about 0.06 eV higher than with none. Much of the conduction-band bottom lies on La, whose 4f levels r²SCAN misplaces, so the defect's levels are less sure than usual.", "With the Fermi level at the valence-band top, the formation energy is 6.66 eV at a charge of −1 and 8.75 eV at −2. By these runs those charges are never stable, and in a larger cell the defect may not keep them.", "The level (+1/0) is probably shallow, since nearly all of its depth is the correction for the cell's size. Each charge's spin was chosen at a k-point that splits degenerate levels, and in PBEsol unless another came close there, so a higher one may be the true one. Only the nearest neighbours are listed, so longer bonds may be left out."], "on_the_method": {"known_error": "This sort of defect wasn't checked systematically, but donors' levels deeper than 0.1 eV were 0.4 eV from measured ones on average, and anion vacancies' 0.6 eV; formation energies were 0.5 eV off for Schottky and Frenkel pairs, nearly all in halides, and a like calculation of neutral oxygen vacancies was 0.8 eV off."}}, "run_times": {"this_property": ["Our DFT code, r²SCAN single point (16 atoms, 36 k-points): 19 s on 4 vCPUs (AMD EPYC).", "Our DFT code, HSE06 single point with band energies (16 atoms, 40 k-points, bands at 1 k-point): 4.7 min on 16 vCPUs (AMD EPYC).", "Our DFT code, r²SCAN single point with band energies (16 atoms, 60 k-points, bands at 4 k-points): 26 s on 4 vCPUs (AMD EPYC).", "Our DFT code, r²SCAN DFPT Γ-point phonons, permittivity and Born charges with their ground state (16 atoms, 60 k-points, further k-points of its own for the field's response): 4.2 min on 16 vCPUs (AMD EPYC).", "pydefect, finite-size charge corrections, 23 runs: 2 to 3 s each on 4 vCPUs, summing to 48 s.", "Its runs, timed or not, include those on the perfect crystal, and any on an element, but not those behind its hull of competing phases."]}}